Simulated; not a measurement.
{"formula": "MgSiS3", "space_group": "P2_1/m", "property": "relaxed structure and formation energy", "method": {"name": "r²SCAN+rVV10", "program": "dft", "known_error": "On layered crystals in our tests, it missed measured formation enthalpies by 0.08 eV per atom and volumes by 1.9% on average. Its competing phases and elements may have used any of our builds. Put on one zero, their energies agreed within 0.13 meV per atom in nine of ten, but about one magnetic run in fifty ended in another state."}, "notes": ["The hull is built from a list of measured and predicted phases of these elements, in the same method. Most of those were relaxed by a learned potential and then loosely by DFT, which in a few left the potential's cell as it was.", "A label such as S1 counts that element's sites, in the structure's order.", "The formation energy is relative to hcp Mg, diamond Si and orthorhombic S₈.", "Our list of phases has no other structure of this formula, so none was compared.", "The gap in r²SCAN+rVV10 is typically 20 to 30% too narrow, by our tests."], "structure": {"cell": {"a": 5.985, "b": 3.513, "c": 10.283, "beta": 96.76}, "sites": [["Mg", "2e", 0.0999, 0.25, 0.1653], ["Si", "2e", 0.3228, 0.25, 0.7377], ["S", "2e", 0.1961, 0.25, 0.9208], ["S", "2e", 0.6623, 0.25, 0.7193], ["S", "2e", 0.8382, 0.25, 0.3661]], "relaxed_in": "r²SCAN+rVV10", "before_relaxation": {"source": "a calculated one from the Alexandria database", "space_group": "P2_1/m", "cell": {"a": 6.069, "b": 3.542, "c": 11.164, "beta": 93.43}, "sites": [["Mg", "2e", 0.0986, 0.25, 0.1567], ["Si", "2e", 0.3336, 0.25, 0.7527], ["S", "2e", 0.1844, 0.25, 0.9204], ["S", "2e", 0.6738, 0.25, 0.7395], ["S", "2e", 0.8138, 0.25, 0.3441]]}}, "values": {"formation_energy_eV_per_atom": -1.058, "energy_above_hull_meV_per_atom": 106, "cohesive_energy_eV_per_atom": 4.23, "band_gap_eV": 2.4, "gap_is_direct": false, "least_direct_gap_eV": 2.45, "density_g_per_cm3": 2.3, "volume_Å3_per_atom": 21.47, "magnetic_order": "none", "dimensions_of_bonding": 2, "is_polar": false, "nearest_neighbours_Å": {"Si–S": 2.06, "Mg–S": 2.47}, "neighbours": {"Mg": "6 S at 2.47 to 2.74 Å [MgS₆ octahedron, uneven bonds, angles 80 to 106°]", "Si": "4 S (1 at 2.06, 1 at 2.11 and 2 at 2.22 Å) [SiS₄ tetrahedron, angles 104 to 123°]", "S1": "1 Si at 2.11 Å and 3 Mg (2 at 2.58 and 1 at 2.64 Å)", "S2": "1 Si at 2.06 Å and 2 Mg at 2.47 Å", "S3": "2 Si at 2.22 Å (105° apart) and 1 Mg at 2.74 Å"}, "shortest_distances_of_other_pairs_Å": {"Mg–Si": 3.33, "Mg–Mg": 3.51, "Si–Si": 3.51}, "lowest_mixture_of_other_formulas": [{"formula": "Mg2SiS4", "space_group": "Pnma", "share_of_atoms": 0.7, "formation_energy_eV_per_atom": -1.34, "structure_is_from": "the Materials Project"}, {"formula": "SiS2", "space_group": "P2_1/c", "share_of_atoms": 0.3, "formation_energy_eV_per_atom": -0.753, "structure_is_from": "the Materials Project"}], "energy_above_that_mixture_meV_per_atom": 106}, "notes_on_the_results": {"notes": ["DFT reaches this structure both by itself and after a learned potential has taken the relaxation's first steps. No distortion of lower symmetry was looked for, except any that an order of spins or orbitals brings, so the crystal may be unstable against one.", "Through its 6 S, Mg shares edges with 4 Mg and 2 Si, and corners with 3 Si. Through its 4 S, Si shares edges with 2 Mg, and corners with 3 Mg and 2 Si (Si–S–Si 105°).", "The strongest bonds, judged by their lengths, form layers, and the shortest contact between those is S–S at 3.63 Å.", "The SiS₂ in the mixture lies 7 meV per atom below a measured form, which is in space group Ibam (COD 1010272).", "No moments survive from a start with parallel spins.", "The band gap is indirect, from Γ to the zone-boundary point k = (0.5, 0, −0.5). The least direct gap lies at a point near k = (0.16, 0, 0.25). Here k is in the reciprocal axes of the conventional cell."]}, "run_times": {"relaxation_and_ground_state": ["The learned potential PET-MAD, first guess at the structure, which DFT may not use (10 atoms): 14 s on 4 vCPUs (Intel Xeon).", "r²SCAN+rVV10 single point, 2 runs (10 atoms, spin-polarised): 10 s (40 k-points) and 11 s (48 k-points) on 4 vCPUs (AMD EPYC).", "r²SCAN+rVV10 relaxation, 2 runs (10 atoms): 6 s (180 k-points, 2 steps) and 11 s (48 k-points, 9 steps) on 16 vCPUs (AMD EPYC).", "r²SCAN+rVV10 relaxation, 2 runs (10 atoms, 6 steps): 11 s (24 k-points) and 12 s (30 k-points) on 4 vCPUs (AMD EPYC).", "r²SCAN+rVV10 single point with band energies (10 atoms, 48 k-points, bands at 109 k-points): 6 s on 16 vCPUs (AMD EPYC).", "r²SCAN+rVV10 single point with band energies, 2 runs (10 atoms, 48 k-points): 7 s (bands at 10 k-points) and 9 s (bands at 32 k-points) on 4 vCPUs (AMD EPYC).", "Together these used 11 vCPU-minutes."]}}